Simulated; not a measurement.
{"formula": "Sc2HfCuAu2Zn3", "space_group": "Amm2", "property": "plasma frequency and Fermi velocity", "method": {"name": "r²SCAN", "program": "The DFT code and BoltzTraP2 26.3.1", "known_error": "In our tests on 28 metals, its plasma frequencies missed the measured ones by 13% in the median and were mostly too high, most of all in the magnets Fe and FeSn, at 1.7 and 2.6 times the measured."}, "notes": ["BoltzTraP2 interpolated the bands from 578 irreducible k-points. The sums over the Fermi surface are at 300 K, without spin–orbit coupling. The plasma frequency is Drude's, unscreened. All electrons are taken to have one mean free path λ, which isn't calculated. Correlations that make electrons heavier are left out."], "values": {"plasma_frequency_eV": 3.76, "rms_fermi_velocity_1e5_m_per_s": 3.8, "resistivity_times_mean_free_path_1e-16_ohm_m2": 15.4, "lowest_plasma_frequency_eV": 2.24, "highest_plasma_frequency_eV": 5.52, "resistivity_times_mean_free_path_along_best_axis_1e-16_ohm_m2": 7.83, "resistivity_times_mean_free_path_along_worst_axis_1e-16_ohm_m2": 38.6}, "structure": {"cell": {"a": 3.54, "b": 12.364, "c": 7.106}, "sites": [["Sc", "4d", 0, 0.1995, 0], ["Hf", "2a", 0, 0, 0.4008], ["Cu", "2a", 0, 0, 0.7959], ["Au", "4e", 0.5, 0.1663, 0.3014], ["Zn", "2b", 0.5, 0, 0.047], ["Zn", "4e", 0.5, 0.1244, 0.677]], "relaxed_in": "r²SCAN", "starting_structure": "a calculated one from the Open Quantum Materials Database"}, "ground_state": {"method": "r²SCAN", "program": "dft", "energy_above_hull_meV_per_atom": 17, "magnetic_order": "none"}, "notes_on_the_results": {"notes": ["The plasma frequency is 5.52 eV along a, 2.64 along c and 2.24 along b, with a root mean square of 3.76. On their own k-mesh, these sums have 0.65 states per eV and atom at the Fermi level.", "The resistivity times λ is 7.83 × 10⁻¹⁶ Ω m² along a, 24.2 along c and 38.6 along b, with a harmonic mean of 15.4."]}, "run_times": {"this_property": ["r²SCAN single point with band energies (9 atoms, 288 k-points, bands at 92 k-points): 47 s on 4 vCPUs (AMD EPYC).", "r²SCAN single point with band energies, 4 runs (9 atoms, 288 k-points): from 20 s (bands at 228 k-points) to 37 s (bands at 320 k-points) on 16 vCPUs (AMD EPYC), summing to 2.0 min.", "BoltzTraP2, band interpolation and Boltzmann transport, 3 runs (9 atoms, 6 bands): from 6 s (92 irreducible k-points) to 7 s (578 irreducible k-points) on 4 vCPUs (AMD EPYC), summing to 20 s.", "Together these used 36 vCPU-minutes."]}}